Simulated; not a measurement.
{"formula": "Sr2Ru2O7", "space_group": "Fd-3m", "property": "Bader charges", "method": {"name": "r²SCAN, with Bader's analysis of the density", "program": "our DFT code", "known_error": "In our tests on over 100 crystals, our DFT code's and VASP's mean charges of an element differed by 0.01 e in the median, and by about 0.3 e at most, in perchlorates, where our DFT code's match a calculation with all the electrons."}, "notes": ["Sites are numbered by element in the order of the structure's list, and are given only where an element's atoms differ by 0.05 e or more.", "A Bader charge is not an oxidation state: in a salt it's usually smaller, and in an alloy it also counts how the atoms share the space.", "Our own script averages the atoms' charges, and gives any maximum of the density on a bond between two like atoms of a non-metal or metalloid to those atoms.", "Electrons between the atoms, as in an electride, count as an atom's unless the density has a maximum there.", "The remaining notes are on the crystal's structure and ground state.", "Without a U, r²SCAN can turn an insulating oxide or halide with moments into a metal.", "r²SCAN can give a metal moments that are too large, or that the real one lacks, and can choose the wrong order."], "caution": "The crystal's structure or ground state is in some doubt; see the notes after the results.", "structure": {"origin_choice": 2, "cell": {"a": 10.439}, "sites": [["Sr", "16c", 0, 0, 0], ["Ru", "16d", 0.5, 0.5, 0.5], ["O", "8a", 0.125, 0.125, 0.125], ["O", "48f", 0.4354, 0.125, 0.125]], "relaxed_in": "r²SCAN", "starting_structure": "a calculated one from the Alexandria database"}, "values": {"mean_charges_e": {"Sr": 1.6, "Ru": 2.13, "O": -1.07}, "charges_of_unlike_sites_e": {"O1": -1.36, "O2": -1.02}, "mean_basin_volumes_Å3": {"Sr": 15.6, "Ru": 10.2, "O": 13.0}}, "ground_state": {"method": "r²SCAN", "program": "our DFT code", "energy_above_hull_meV_per_atom": 81, "magnetic_order": "ferrimagnetic"}, "notes_on_the_results": {"notes": ["The remaining notes are on the crystal's structure and ground state.", "In its magnetic order, a distortion strains the crystal by up to 0.3% and shifts atoms by up to 0.03 Å, which is averaged out in the structure that is given.", "The ground state leaves out spin–orbit coupling, which is strong on Ru, and can change or remove the moments, and with them the order and any gap."]}, "run_times": {"this_property": ["Our DFT code, r²SCAN single point with Bader charges (22 atoms, 300 k-points, spin-polarised): 48 s on 16 vCPUs (AMD EPYC)."]}}